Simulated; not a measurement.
{"formula": "ZrMn3Pt12", "space_group": "P4/mmm", "property": "relaxed structure and formation energy", "method": {"name": "r²SCAN", "program": "our DFT code", "known_error": "On magnetic metals in our tests, it missed measured formation enthalpies by 0.08 eV per atom and volumes by 2% on average. Its competing phases and elements may have used any of our builds. Put on one zero, their energies agreed within 0.13 meV per atom in nine of ten, but about one magnetic run in fifty ended in another state."}, "notes": ["A learned potential took the relaxation's first steps, and DFT finished it. No distortion of lower symmetry was looked for, except any that an order of spins or orbitals brings, so the crystal may be unstable against one.", "The values with spin–orbit coupling rest on a further run, with no atom moved and the spins started along c. All the others leave it out. In our tests on six compounds, our DFT code and VASP differed by 0.01 eV per atom on average in the coupling's effect on the formation energy.", "The hull is built from a list of measured and predicted phases of these elements, in the same method. Most of those were relaxed by a learned potential and then loosely by DFT, which in a few left the potential's cell as it was.", "In our tests the cohesive energies of 22 transition metals missed by 0.4 eV per atom on average, and a compound carries its elements' errors in proportion.", "The states at the Fermi level are averaged over about 0.1 eV.", "A label such as Mn1 counts that element's sites, in the structure's order.", "The formation energy is relative to ω-Zr (lower in r²SCAN than its usual form), antiferromagnetic δ-Mn (lower in r²SCAN than its usual form) and fcc Pt.", "Our list of phases has no other structure of this formula, so none was compared.", "r²SCAN can give a metal moments that are too large, or that the real one lacks, and can choose the wrong order."], "structure": {"cell": {"a": 3.946, "c": 15.72}, "sites": [["Zr", "1a", 0, 0, 0], ["Mn", "1b", 0, 0, 0.5], ["Mn", "2g", 0, 0, 0.2555], ["Pt", "1c", 0.5, 0.5, 0], ["Pt", "1d", 0.5, 0.5, 0.5], ["Pt", "2h", 0.5, 0.5, 0.2531], ["Pt", "4i", 0, 0.5, 0.129], ["Pt", "4i", 0, 0.5, 0.3771]], "relaxed_in": "r²SCAN", "before_relaxation": {"source": "a guess, made by putting other elements into another crystal's structure, and relaxing or resizing it with learned potentials", "space_group": "P4/mmm", "cell": {"a": 3.948, "c": 15.721}, "sites": [["Zr", "1a", 0, 0, 0], ["Mn", "1b", 0, 0, 0.5], ["Mn", "2g", 0, 0, 0.2543], ["Pt", "1c", 0.5, 0.5, 0], ["Pt", "1d", 0.5, 0.5, 0.5], ["Pt", "2h", 0.5, 0.5, 0.2528], ["Pt", "4i", 0, 0.5, 0.1289], ["Pt", "4i", 0, 0.5, 0.3765]]}}, "values": {"formation_energy_eV_per_atom": -0.666, "energy_above_hull_meV_per_atom": 5, "cohesive_energy_eV_per_atom": 5.89, "band_gap_eV": 0.0, "states_at_fermi_level_per_eV_per_atom": 0.68, "unenhanced_sommerfeld_coefficient_mJ_per_K2_per_mol_of_atoms": 1.61, "density_g_per_cm3": 17.62, "volume_Å3_per_atom": 15.3, "magnetic_order": "ferromagnetic", "kind_of_order_is_decided_in_this_method": true, "net_moment_μB_per_formula_unit": 13.93, "formation_energy_with_spin_orbit_eV_per_atom": -0.641, "band_gap_with_spin_orbit_eV": 0.0, "states_at_fermi_level_with_spin_orbit_per_eV_per_atom": 0.69, "dimensions_of_bonding": 3, "is_polar": false, "nearest_neighbours_Å": {"Mn–Pt": 2.75, "Pt–Pt": 2.76, "Zr–Pt": 2.79}, "neighbours": {"Zr": "12 Pt (4 at 2.79 and 8 at 2.83 Å) [cuboctahedron]", "Mn1 and Mn2": "12 Pt at 2.75 to 2.80 Å [cuboctahedron]", "Pt1": "4 Zr at 2.79 Å and 8 Pt at 2.83 Å [cuboctahedron]", "Pt2 and Pt3": "8 Pt at 2.76 to 2.77 Å and 4 Mn at 2.79 Å [cuboctahedron]", "Pt4": "8 Pt (2 at 2.77, 4 at 2.79 and 2 at 2.83 Å), 2 Mn at 2.80 Å and 2 Zr at 2.83 Å [cuboctahedron]", "Pt5": "4 Mn (2 at 2.75 and 2 at 2.76 Å) and 8 Pt (2 at 2.76, 2 at 2.77 and 4 at 2.79 Å) [cuboctahedron]"}, "shortest_distances_of_other_pairs_Å": {"Mn–Mn": 3.84, "Zr–Zr": 3.95}, "lowest_mixture_of_other_formulas": [{"formula": "MnPt3", "space_group": "Pm-3m", "share_of_atoms": 0.5, "formation_energy_eV_per_atom": -0.515, "structure_is_from": "the Materials Project"}, {"formula": "ZrMnPt6", "space_group": "P4/mmm", "share_of_atoms": 0.5, "formation_energy_eV_per_atom": -0.826, "structure_is_from": "Alexandria"}], "energy_above_that_mixture_meV_per_atom": 5}, "notes_on_the_results": {"notes": ["The relaxed crystal is itself among the listed phases, one built by analogy with a form of HfMn₃Pt₁₂."]}, "run_times": {"relaxation_and_ground_state": ["The learned potential PET-OMat, first guess at the structure, which DFT may not use (16 atoms): 9 s on 4 vCPUs (AMD EPYC).", "Our DFT code, r²SCAN single point, 3 runs (16 atoms, spin-polarised): from 41 s (32 k-points) to 86 s (196 k-points, light settings) on 4 vCPUs (Intel Xeon), summing to 2.9 min.", "Our DFT code, r²SCAN single point, 17 runs (spin-polarised): from 17 s (32 atoms, 100 k-points, light settings) to 2.8 min (32 atoms, 576 k-points) on 16 vCPUs, summing to 14 min.", "Our DFT code, r²SCAN relaxation (16 atoms, 196 k-points, spin-polarised, 4 steps): 17 s on 16 vCPUs (AMD EPYC).", "Our DFT code, r²SCAN single point with band energies (16 atoms, 1,152 k-points, bands at 111 k-points, spin-polarised): 57 s on 16 vCPUs (AMD EPYC).", "Our DFT code, r²SCAN single point with density of states (16 atoms, 98 k-points, 784-point k-mesh for the density of states, spin-polarised): 30 s on 16 vCPUs (Intel Xeon).", "Our DFT code, r²SCAN+SOC single point with density of states (16 atoms, 98 k-points, 784-point k-mesh for the density of states): 49 s on 16 vCPUs (AMD EPYC).", "Together these used 4.7 vCPU-hours."]}}